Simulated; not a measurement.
{"formula": "Ca2Co12Si7", "space_group": "P-6", "property": "orbital make-up of the electronic states", "method": {"name": "r²SCAN, with Löwdin's projections of the states", "program": "our DFT code", "known_error": "In our tests on 61 crystals, our DFT code and VASP agreed within 0.05 eV on a centre and 1 point on a share nine times in ten, but another choice of orbitals often changes a share by 10 to 60% of itself, and typically moves a centre by 0.1 eV, or by 0.3 for an early metal's d and 0.7 for a metal's p."}, "notes": ["Our DFT code projects the states on free atoms' orbitals, made orthogonal by Löwdin's method, and our own script averages over energy, so counts and shares are approximate.", "A shell's centre is the mean energy of the middle 80% of its filled states, over all its element's atoms, and its marks are the means around their 10% and 90% points. Its count includes its share of the bonds, so a formally empty shell has one too.", "Energies are from the Fermi level, and states are counted down to −12 eV, or −17 for Si 3p. A shell may have gaps between its marks, so its centre is a mean and needn't be a level. Weight in a distant band can pull a mark far out, and the centre too.", "Densities of states are of both spins, and are converged to about 5%, except beside narrow peaks and in dips. Those at the Fermi level are averaged over about 0.1 eV, so beside a steep edge they take in its tail.", "The rest of the states lies in shells that aren't named, such as most elements' outer s, or in no orbital, as between the atoms. Most metals' empty p shells aren't projected on, so their neighbours' counts and shares take in part of that weight.", "The empty d shell of Ca is projected on for the shares, and not for the counts.", "The d shell of Ca is wide enough to take in part of the neighbours' states, so its weight at the Fermi level can be too high.", "The remaining notes are on the crystal's structure and ground state.", "r²SCAN puts the magnetic metals Cr, Fe and Co too low in energy beside many of their compounds, so one that has been made can seem unstable, most of all where that element is among its competing phases.", "r²SCAN can give a metal moments that are too large, or that the real one lacks, and can choose the wrong order."], "caution": "The crystal's structure or ground state is in some doubt; see the notes after the results.", "values": {"filled_shells": {"Co 3d": {"electrons_per_atom": 8.0, "centre_eV": -1.96, "lower_mark_eV": -4.0, "upper_mark_eV": -0.6}, "Si 3p": {"electrons_per_atom": 3.1, "centre_eV": -3.91, "lower_mark_eV": -6.2, "upper_mark_eV": -1.5}}, "states_at_the_fermi_level_per_eV_per_atom": 0.39, "mean_states_per_eV_per_atom_in_ranges_from_the_fermi_level": {"−1.5 to 0 eV": 1.36, "−0.3 to 0 eV": 0.53, "0 to 0.3 eV": 0.48, "0 to 1.5 eV": 0.55}, "shares_at_the_fermi_level_percent": {"Co 3d": 75, "Si 3p": 13, "Ca 3d": 4, "the rest": 9}, "states_at_the_fermi_level_per_eV_per_atom_of_its_element": {"Ca 3d": 0.16, "Co 3d": 0.5, "Si 3p": 0.15}}, "structure": {"cell": {"a": 9.054, "c": 3.668}, "sites": [["Ca", "1a", 0, 0, 0], ["Ca", "1d", "1/3", "2/3", 0.5], ["Co", "3j", 0.1018, 0.3862, 0], ["Co", "3j", 0.3906, 0.2041, 0], ["Co", "3k", 0.047, 0.7617, 0.5], ["Co", "3k", 0.5572, 0.1252, 0.5], ["Si", "1e", "2/3", "1/3", 0], ["Si", "3j", 0.0606, 0.6172, 0], ["Si", "3k", 0.2698, 0.0413, 0.5]], "relaxed_in": "r²SCAN", "starting_structure": "a calculated one from the Alexandria database"}, "ground_state": {"method": "r²SCAN", "program": "our DFT code", "energy_above_hull_meV_per_atom": 48, "magnetic_order": "antiferromagnetic"}, "notes_on_the_results": {"notes": ["Within 1.5 eV of the Fermi level the density of states, per eV and atom and averaged over about 0.1 eV, is highest (1.83) at −0.90 eV. Within 1.5 eV of the Fermi level it is lowest (0.39) at the Fermi level.", "The remaining notes are on the crystal's structure and ground state.", "In its magnetic order, a distortion shifts atoms by up to 0.01 Å, which is averaged out in the structure that is given."]}, "run_times": {"this_property": ["Our DFT code, r²SCAN single point with density of states, 2 runs (42 atoms, 120 k-points, 720-point k-mesh for the density of states, spin-polarised): 29 to 44 min each on 16 vCPUs.", "Of these, the runs added for the analysis of the shells (methods run: r²SCAN) used 7.6 vCPU-hours.", "Of these, the runs added for the analysis of the Fermi level (methods run: r²SCAN) used 12 vCPU-hours.", "A calculation may also rest on runs that weren't added for it."]}}